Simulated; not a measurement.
{"formula": "Sn", "space_group": "Im-3m", "property": "plasma frequency and Fermi velocity", "method": {"name": "r²SCAN", "program": "The DFT code and BoltzTraP2 26.3.1", "known_error": "In our tests on 28 metals, its plasma frequencies missed the measured ones by 13% in the median and were mostly too high, most of all in the magnets Fe and FeSn, at 1.7 and 2.6 times the measured."}, "notes": ["BoltzTraP2 interpolated the bands from 256 irreducible k-points. The sums over the Fermi surface are at 300 K, without spin–orbit coupling. The plasma frequency is Drude's, unscreened. All electrons are taken to have one mean free path λ, which isn't calculated. Correlations that make electrons heavier are left out.", "The remaining notes are on the crystal's structure and ground state.", "r²SCAN puts grey tin, the reference for Sn, about 0.1 eV per atom too far below white tin, the metal (against the real difference in Mehl et al., arXiv:2010.07168). So a metal's formation energy can be about 0.1 eV too high for each Sn atom, as our fit to measured intermetallics also finds, with a wide scatter. That changes its energy above the hull only where elemental Sn is a competing phase."], "caution": "The crystal's structure or ground state is in some doubt; see the notes after the results.", "values": {"plasma_frequency_eV": 11.68, "rms_fermi_velocity_1e5_m_per_s": 15.9, "resistivity_times_mean_free_path_1e-16_ohm_m2": 5.85}, "structure": {"cell": {"a": 3.772}, "sites": [["Sn", "2a", 0, 0, 0]], "relaxed_in": "r²SCAN", "starting_structure": "a calculated one from the Materials Project"}, "ground_state": {"method": "r²SCAN", "program": "dft", "energy_above_hull_meV_per_atom": 246, "magnetic_order": "none"}, "notes_on_the_results": {"notes": ["On their own k-mesh, these sums have 0.55 states per eV and atom at the Fermi level.", "The remaining notes are on the crystal's structure and ground state.", "Another structure of this formula, a measured one (COD 9008568) in space group Fd-3m, lies 246 meV per atom below the crystal."]}, "run_times": {"this_property": ["r²SCAN single point with band energies, 3 runs (1 atom, 12×12×12 k-mesh): from 4 s (bands at 104 k-points) to 5 s (bands at 320 k-points) on 4 vCPUs (AMD EPYC), summing to 14 s.", "BoltzTraP2, band interpolation and Boltzmann transport, 2 runs (1 atom, 3 bands): 7 s (104 irreducible k-points) and 7 s (256 irreducible k-points) on 4 vCPUs (AMD EPYC).", "Together these used 1.9 vCPU-minutes."]}}